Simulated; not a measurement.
{"formula": "NaCuRhF6", "space_group": "P4_2nm", "property": "refractive index and optical absorption", "method": {"name": "r²SCAN by independent particles, moved to HSE06's gap, without excitons, local fields, phonons or spin–orbit coupling", "program": "dft", "known_error": "We have no test on magnets, and in our tests on 54 other crystals with direct gaps over 1.2 eV, it missed the refractive index measured below the gap by 3% on average."}, "notes": ["The onsets share the error of HSE06's gap. In our tests on 44 magnetic insulators of 3d metals, HSE06 missed the measured gap, mostly an edge of absorption, by 0.7 eV on average, and was usually too wide.", "The remaining notes are on the crystal's structure and ground state.", "r²SCAN can choose the wrong magnetic order, or give one to a crystal that really has none."], "caution": "Some of these results are doubtful; see the notes after them.", "structure": {"cell": {"a": 4.753, "c": 9.661}, "sites": [["Na", "2a", 0, 0, 0], ["Cu", "2a", 0, 0, 0.3291], ["Rh", "2a", 0, 0, 0.6704], ["F", "4c", 0.1811, 0.1811, 0.5117], ["F", "4c", 0.2104, 0.2104, 0.8231], ["F", "4c", 0.2069, 0.2069, 0.1751]], "relaxed_in": "r²SCAN", "starting_structure": "a calculated one from the Alexandria database"}, "values": {"refractive_index_at_long_wavelengths": 1.7, "electronic_permittivity": 2.9, "refractive_index_at_589_nm": 1.77, "refractive_index_at_589_nm_by_polarisation": {"across c": 1.75, "along c": 1.8}, "birefringence_at_long_wavelengths": 0.045, "birefringence_at_589_nm": 0.052, "abbe_number": 11, "onset_of_direct_absorption_at_1_per_μm_eV": 3.21, "onset_above_band_gap_eV": 0.0, "onset_of_direct_absorption_at_10_per_μm_eV": 3.24, "direct_absorption_at_589_nm_per_μm": 0, "efficiency_of_an_ideal_solar_cell_0.5_μm_thick_by_direct_absorption_percent": 2.8}, "ground_state": {"method": "r²SCAN", "program": "dft", "energy_above_hull_meV_per_atom": 25, "magnetic_order": "antiferromagnetic", "kind_of_order_is_decided_in_this_method": false}, "notes_on_the_results": {"notes": ["Every transition is moved up by 2.58 eV, which makes the least direct gap 3.21 eV, as in HSE06. That is also its band gap.", "The transition across r²SCAN's least direct gap is weak: its Kane energy 2|p|²/m is 0.03 eV, as a mean over polarisations (0.05 across c and 0.00 along c). That is summed over the 2 transitions within about 0.03 eV of the lowest. No transition at that point up to 3.0 eV higher has a mean Kane energy of 1 eV. But absorption is strong just above that gap, so the transition across the least direct gap doesn't describe the edge.", "The polarisations' onsets lie close together: their spread, from where one reaches 1 per μm to where all do, is 0.04 eV.", "Up to 10 eV, the mean ε₂, smoothed by 0.1 eV, has 5 peaks, of which the lowest in energy and the most prominent are 3.7 at 3.8 eV, 1.2 at 5.6 eV, 1.5 at 7.3 eV and 2.2 at 8.6 eV.", "The shift exceeds the gap that it corrects, so the strength of the absorption near the edge is uncertain. Where that absorption is strong, the index is uncertain too, even at long wavelengths. In a magnet one shift for all transitions is crude, and those within an ion's own shell, which colour many such crystals, are missing.", "The order of its spins splits polarisations that the given structure makes alike, so the spread of the onsets is unsure, and the birefringence may owe something to that order.", "The remaining notes are on the crystal's structure and ground state.", "The magnetic order is undecided, since the lowest states are too close to rank with confidence.", "The gap depends on the order: in r²SCAN and on the same k-points, another state, with a net moment of 1.0 μB per formula unit, has a gap that is 0.26 eV narrower.", "Without a U, the gap in r²SCAN of a compound with moments on an open d shell can be several times too narrow."]}, "run_times": {"this_property": ["HSE06 single point with band energies (36 atoms, 45 k-points, bands at 7 k-points, spin-polarised): 3.4 min on 32 vCPUs (Intel Xeon).", "r²SCAN single point with independent-particle optics (36 atoms, 96 k-points, 292 bands, k·p interpolation between the k-points, spin-polarised): 3.7 min on 16 vCPUs (Intel Xeon).", "r²SCAN single point with independent-particle optics (36 atoms, 96 k-points, 1 k-point for the optics, 65 empty bands, spin-polarised): 2.0 min on 16 vCPUs (Intel Xeon).", "Together these used 3.3 vCPU-hours."]}}